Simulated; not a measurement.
{"formula": "ScHfC", "space_group": "Pmmn", "property": "orbital make-up of the electronic states", "method": {"name": "r²SCAN, with Löwdin's projections of the states", "program": "our DFT code", "known_error": "In our tests on 61 crystals, our DFT code and VASP agreed within 0.05 eV on a centre and 1 point on a share nine times in ten, but another choice of orbitals often changes a share by 10 to 60% of itself, and typically moves a centre by 0.1 eV, or by 0.3 for an early metal's d and 0.7 for a metal's p."}, "notes": ["Our DFT code projects the states on free atoms' orbitals, made orthogonal by Löwdin's method, and our own script averages over energy, so counts and shares are approximate.", "A shell's centre is the mean energy of the middle 80% of its filled states, over all its element's atoms, and its marks are the means around their 10% and 90% points. Its count includes its share of the bonds, so a formally empty shell has one too.", "Energies are from the Fermi level, and states are counted down to −17 eV. A shell may have gaps between its marks, so its centre is a mean and needn't be a level. Weight in a distant band can pull a mark far out, and the centre too.", "Densities of states are of both spins, and are converged to about 5%, except beside narrow peaks and in dips. Those at the Fermi level are averaged over about 0.1 eV, so beside a steep edge they take in its tail.", "The rest of the states lies in shells that aren't named, such as most elements' outer s, or in no orbital, as between the atoms. Most metals' empty p shells aren't projected on, so their neighbours' counts and shares take in part of that weight.", "The d shell of Sc is wide enough to take in part of the neighbours' states, so its weight in the filled states and at the Fermi level can be too high.", "These states are calculated without spin–orbit coupling, which would split Hf 5d."], "values": {"filled_shells": {"Sc 3d": {"electrons_per_atom": 1.7, "centre_eV": -1.51, "lower_mark_eV": -5.2, "upper_mark_eV": -0.2}, "Hf 5d": {"electrons_per_atom": 2.9, "centre_eV": null, "lower_mark_eV": null, "upper_mark_eV": -0.4}, "C 2p": {"electrons_per_atom": 3.4, "centre_eV": -3.06, "lower_mark_eV": -4.7, "upper_mark_eV": -1.8}}, "states_at_the_fermi_level_per_eV_per_atom": 0.62, "mean_states_per_eV_per_atom_in_ranges_from_the_fermi_level": {"−1.5 to 0 eV": 0.61, "−0.3 to 0 eV": 0.6, "0 to 0.3 eV": 0.61, "0 to 1.5 eV": 0.62}, "shares_at_the_fermi_level_percent": {"Sc 3d": 48, "Hf 5d": 40, "C 2p": 5, "the rest": 7}, "states_at_the_fermi_level_per_eV_per_atom_of_its_element": {"Sc 3d": 0.89, "Hf 5d": 0.74, "C 2p": 0.096}}, "structure": {"origin_choice": 2, "cell": {"a": 3.322, "b": 4.609, "c": 6.621}, "sites": [["Sc", "2a", 0.25, 0.25, 0.1382], ["Hf", "2a", 0.25, 0.25, 0.6072], ["C", "2b", 0.25, 0.75, 0.6252]], "relaxed_in": "r²SCAN", "starting_structure": "a calculated one from the Alexandria database"}, "ground_state": {"method": "r²SCAN", "program": "our DFT code", "energy_above_hull_meV_per_atom": 45, "magnetic_order": "none"}, "notes_on_the_results": {"notes": ["Part of Hf 5d lies far down, among the s bands, which pull its lower mark down to −8.4 eV, and can pull its centre too, which comes out at −2.75 eV, so neither is given as a value.", "Within 1.5 eV of the Fermi level the density of states, per eV and atom and averaged over about 0.1 eV, is highest (0.93) at −0.75 eV. It stays above half of that from −1.33 to +0.33 eV. Within 1.5 eV of the Fermi level it is lowest (0.34) at +0.50 eV."]}, "run_times": {"this_property": ["Our DFT code, r²SCAN single point with density of states (6 atoms, 528 k-points, 2,800-point k-mesh for the density of states): 21 s on 16 vCPUs (AMD EPYC)."]}}